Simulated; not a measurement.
{"formula": "BaCaPuO6", "space_group": "P-31c", "property": "magnetic ground state among collinear orders", "method": {"name": "r²SCAN", "program": "dft", "known_error": "On compounds of Ce, Yb and the actinides in our tests, it told rightly whether a magnet has a net moment or is an antiferromagnet in 29 of 41, and gave moments to 30 of 43 that have no magnetic order."}, "notes": ["The values leave out spin–orbit coupling.", "The ground state's two gaps alone don't show whether spin–orbit coupling has inverted the bands.", "Where empty 5f levels set the gap, that in r²SCAN can be far narrower than a hybrid functional's, and we haven't tested it against measurement.", "With spin–orbit coupling a gap in r²SCAN is usually too narrow, unless the bands are inverted, so it needn't be nearer the real one than the gap without."], "values": {"magnetic_order": "none", "kind_of_order_is_decided_in_this_method": true, "net_moment_μB_per_formula_unit": 0.0}, "structure": {"cell": {"a": 5.849, "c": 10.645}, "sites": [["Ba", "2b", 0, 0, 0], ["Ca", "2c", "1/3", "2/3", 0.25], ["Pu", "2d", "2/3", "1/3", 0.25], ["O", "12i", 0.0455, 0.3978, 0.6481]], "relaxed_in": "r²SCAN", "starting_structure": "a calculated one from the Alexandria database"}, "ground_state": {"method": "r²SCAN", "program": "dft", "energy_above_hull_meV_per_atom": 141}, "notes_on_the_results": {"notes": ["No moments survive from a start with parallel spins. The first, coarse run had moments, which died in the relaxation."]}}